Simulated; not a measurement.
{"formula": "CaSnO3", "space_group": "R-3", "property": "point defect", "of": {"defect": "O vacancy"}, "method": {"name": "DD-RSH-CAM supercell at one k-point, with the atoms held where r²SCAN left them after a search in PBEsol, and corrected for its size", "program": "VASP 6.6.1, with our DFT code for the band gap and the permittivities, and pydefect 0.10.1 for the correction", "known_error": "Seven anion vacancies' levels were 0.2 eV from measured ones on average."}, "notes": ["Charges from +2 to 0 were calculated, in a supercell of 60 atoms whose images lie 9.8 Å apart. There, at one mean-value k-point, away from Γ, VASP relaxed six defect structures with PBEsol, and then, with r²SCAN, the best at each charge that the defect held. A relaxation stops, often at its first step in the second functional, once it is predicted to gain under 4 meV more in the first or 8 meV in the second, and that gain is counted. One that runs out of steps may have up to 50 meV left. The size correction (after Kumagai and Oba) uses a static permittivity of 10.1.", "VASP then ran DD-RSH-CAM on three of the defect's structures and on the perfect cell, with the atoms held. Those are the states that were stable in r²SCAN or might become so, and the hybrid hasn't tested any other charge. The valence-band top is the perfect cell's highest level, moved by r²SCAN's step from its k-point to the true top, and the gap of 6.3 eV is DD-RSH-CAM's by our DFT code. These values leave out spin–orbit coupling, which hardly changes the ground state's gap. DD-RSH-CAM's share of exact exchange falls from 100% at short range to 28% at long range, which is the inverse of the crystal's electronic permittivity, and is half way between at 0.3 Å.", "The remaining notes are on the crystal's structure and ground state.", "A real form can lie above another if it is made at high pressure or temperature. DFT can also misrank two forms, as r²SCAN puts rutile above anatase, and hcp Co above bcc.", "The gap in r²SCAN is typically 20 to 30% too narrow, by our tests."], "caution": "Some of these results are doubtful; see the notes after them.", "values": {"host_band_gap_eV": 6.32, "stable_charges": [2, 1, 0], "further_charges_may_be_stable": true, "transition_levels": [{"charges": "+2/+1", "above_valence_band_eV": 3.84, "below_conduction_band_eV": 2.48}, {"charges": "+1/0", "above_valence_band_eV": 4.07, "below_conduction_band_eV": 2.25}]}, "structure": {"cell": {"a": 5.502, "c": 15.3}, "sites": [["Ca", "6c", 0, 0, 0.1376], ["Sn", "6c", 0, 0, 0.3456], ["O", "18f", 0.0195, 0.3885, 0.924]], "relaxed_in": "r²SCAN", "starting_structure": "a measured one from the Crystallography Open Database"}, "ground_state": {"method": "r²SCAN", "program": "our DFT code", "energy_above_hull_meV_per_atom": 13, "magnetic_order": "none"}, "notes_on_the_results": {"notes": ["As the Fermi level rises through the gap, the defect's charge goes from +2 to +1, then 0. (+2/+1) lies 3.84 eV above the valence-band top and 2.48 eV below the conduction-band bottom. (+1/0) lies 4.07 eV above the valence-band top and 2.25 eV below the conduction-band bottom. No negative state was found to be stable in the gap.", "Counting from the valence-band top, the study from r²SCAN's energies, in HSE06's gap of 4.8 eV, has (+2/+1) at 2.62 eV; (+1/0) at 2.88 eV. That puts (+2/+1) 2.18 eV and (+1/0) 1.91 eV below HSE06's conduction-band bottom.", "At a charge of +2, its 2 nearest Sn (at first 2.06 to 2.12 Å away) move about 0.25 Å outwards, and its 2 nearest Ca (at first 2.29 to 2.46 Å away) move about 0.2 Å outwards. At a charge of +1, with one unpaired electron and 52% of the atoms' spin on one Sn and one O, its 2 nearest Sn (at first 2.06 to 2.12 Å away) move about 0.05 Å outwards, and its 2 nearest Ca (at first 2.29 to 2.46 Å away) move about 0.1 Å outwards. At a charge of 0, its 2 nearest Sn (at first 2.06 to 2.12 Å away) move by up to 0.2 Å inwards, and its 2 nearest Ca (at first 2.29 to 2.46 Å away) move about 0.05 Å outwards.", "At a charge of +1, DD-RSH-CAM leaves a force of 0.9 eV/Å, net of any in the perfect cell, on an atom, so that state might gain up to some tenths of an eV by relaxing.", "No run was made at a negative charge, since the search stops where PBEsol shows no level of the defect's own for more electrons, so such a state isn't ruled out.", "The charge +1 is stable by only 0.12 eV, which is within this method's error, so it may not be stable at all. In our tests on nine oxides of Zn, Cd or main-group metals, DD-RSH-CAM's gap was always wider than the measured one, by 0.7 eV on average. So this gap may be too wide, and levels may lie nearer one edge or both than is given.", "The remaining notes are on the crystal's structure and ground state.", "The crystal lies 13 meV per atom above another structure of this formula, a measured one (COD 9015404) in space group Pnma."]}, "run_times": {"this_property": ["Our DFT code, r²SCAN DFPT permittivity and Born charges with their ground state (10 atoms, 4×4×4 k-mesh, further k-points of its own for the field's response): 8 s on 16 vCPUs (AMD EPYC).", "Our DFT code, RPA@r²SCAN dielectric matrix at one q-point with its ground state (10 atoms, 4 k-points, 1,200 empty bands, 150 eV screening cutoff): 9 s on 16 vCPUs (AMD EPYC).", "Our DFT code, DD-RSH-CAM single point (10 atoms, 50 k-points): 20 s on 16 vCPUs (AMD EPYC).", "Our DFT code, DD-RSH-CAM's screened stand-in single point with band energies (10 atoms, 50 k-points, bands at 2 k-points): 29 s on 16 vCPUs (AMD EPYC).", "Our DFT code, HSE06 single point with band energies (10 atoms, 50 k-points, bands at 2 k-points): 24 s on 16 vCPUs (AMD EPYC).", "Our DFT code, r²SCAN single point with band energies (10 atoms, 196 k-points, bands at 4 k-points): 8 s on 4 vCPUs (AMD EPYC).", "Our DFT code, r²SCAN DFPT Γ-point phonons, permittivity and Born charges with their ground state (10 atoms, 4×4×4 k-mesh, further k-points of its own for the field's response): 13 s on 16 vCPUs (AMD EPYC).", "pydefect, finite-size charge corrections, 8 runs: 1 to 2 s each on 4 vCPUs (AMD EPYC), summing to 15 s.", "Its runs, timed or not, include those on the perfect crystal, and the semilocal search for the defect's structures."]}}